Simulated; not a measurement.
{"formula": "Rb2MnHf2Se6", "space_group": "C2/m", "property": "refractive index and optical absorption", "method": {"name": "r²SCAN+rVV10 by independent particles, moved to HSE06's gap, without excitons, local fields, phonons or spin–orbit coupling", "program": "dft", "known_error": "We have no test on magnets, and in our tests on 54 other crystals with direct gaps over 1.2 eV, it missed the refractive index measured below the gap by 3% on average."}, "notes": ["In a magnet one shift for all transitions is crude, and those within an ion's own shell, which colour many such crystals, are missing.", "The onsets share the error of HSE06's gap. In our tests on eight chalcogenides of divalent manganese, HSE06 missed the measured gap by 0.3 eV on average, and was about 1 eV too narrow in the one oxide.", "The remaining notes are on the crystal's structure and ground state.", "Without a U, the gap in r²SCAN+rVV10 of a compound with moments on an open d shell can be several times too narrow.", "r²SCAN+rVV10 can choose the wrong magnetic order, or give one to a crystal that really has none."], "caution": "Some of these results are doubtful; see the notes after them.", "structure": {"cell": {"a": 6.711, "b": 11.601, "c": 8.344, "beta": 105.1}, "sites": [["Rb", "4g", 0, 0.1642, 0], ["Mn", "2c", 0, 0, 0.5], ["Hf", "4h", 0, 0.333, 0.5], ["Se", "4i", 0.2826, 0, 0.3122], ["Se", "8j", 0.231, 0.1687, 0.6865]], "relaxed_in": "r²SCAN+rVV10", "starting_structure": "a calculated one from the Alexandria database"}, "values": {"refractive_index_at_long_wavelengths": 2.49, "electronic_permittivity": 6.22, "refractive_index_at_589_nm": 2.84, "refractive_index_at_589_nm_by_polarisation": {"perpendicular to the ab plane": 2.45, "at 3° from a": 3.0, "at 3° from b": 3.02}, "birefringence_at_long_wavelengths": 0.291, "birefringence_at_589_nm": 0.572, "abbe_number": null, "onset_of_direct_absorption_at_1_per_μm_eV": 2.25, "onset_above_band_gap_eV": 0.19, "onset_of_direct_absorption_at_10_per_μm_eV": 2.58, "direct_absorption_at_589_nm_per_μm": 0.041, "efficiency_of_an_ideal_solar_cell_0.5_μm_thick_by_direct_absorption_percent": 16.4}, "ground_state": {"method": "r²SCAN+rVV10", "program": "dft", "energy_above_hull_meV_per_atom": 0, "magnetic_order": "antiferromagnetic"}, "notes_on_the_results": {"notes": ["Every transition is moved up by 0.68 eV, which makes the least direct gap 2.07 eV, as in HSE06. That is also its band gap, to within 0.02 eV.", "The transition across r²SCAN+rVV10's least direct gap is forbidden or nearly so: its Kane energy 2|p|²/m is under 0.01 eV. The first transition at that point whose mean Kane energy is 1 eV or more lies 1.55 eV higher.", "Some polarisation reaches 1 per μm at 2.22 eV, and at 2.59 eV all of them do, a spread of 0.36 eV. The first polarisation lies at 39° from a and the last perpendicular to the ab plane, 88° apart.", "Up to 9 eV, the mean ε₂, smoothed by 0.1 eV, has peaks of 3.4 at 2.7 eV, 8.7 at 3.7 eV and 6.9 at 6.5 eV.", "Light of 589 nm lies above the direct gap, so the index there is the real part of a complex one, which we haven't tested and which can change fast with the wavelength. The mean index rises by 0.4152 from 656 to 486 nm, for an Abbe number of 4.4, which doesn't count, since the crystal absorbs at or near those wavelengths.", "Sunlight (AM1.5G) offers 13.3 mA/cm² above the band gap of 2.06 eV, of which a film 500 nm thick on a mirror, with no reflection at its front, absorbs 10.2. With only the radiative loss of a perfect absorber with that gap, a film's efficiency would be 16.4%."]}, "run_times": {"this_property": ["HSE06 single point with band energies (22 atoms, 18 k-points, bands at 8 k-points, spin-polarised): 1.7 min on 32 vCPUs (Intel Xeon).", "r²SCAN+rVV10 single point with independent-particle optics (22 atoms, 72 k-points, 322 bands, k·p interpolation between the k-points, spin-polarised): 4.7 min on 16 vCPUs (Intel Xeon).", "r²SCAN+rVV10 single point with independent-particle optics (22 atoms, 72 k-points, 1 k-point for the optics, 65 empty bands, spin-polarised): 2.1 min on 16 vCPUs (Intel Xeon).", "Together these used 2.7 vCPU-hours."]}}